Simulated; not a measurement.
{"material": "amorphous SiO₂/largely crystalline HfO₂ with an oxide layer of 75% Ca and 25% V", "family": "dipole layers between amorphous silica and largely crystalline hafnia", "design": {"dopant": "Ca", "codopant": "V", "share": 25}, "added_cations_1e14_per_cm2": {"Ca": 5.44, "V": 1.81}, "method": "Learned potentials made this structure. NEP89 quenched the two films, and PET-MAD relaxed them, and then, with every mass set to 25 u, melted the middle of the stack at 5000 K, held it at 3200 K for 4.5 ps, cooled it to 1400 K in 9 ps and then to 100 K, and relaxed it. r²SCAN at 500 eV (PAW, Γ point, dipole correction) then relaxed it for up to 12 steps, towards 0.12 eV/Å. Atoms tagged 0 stayed where the potentials put them, and those tagged 2 moved as one body. The undoped stacks' and crystalline oxides' values were calculated beforehand in the DFT code, with the same PAW files. A threshold shift is the vacuum step of a blank, which is the same stack with a layer of HfO₂, less this stack's.", "check_against_measurements": "This method missed its check: for six elements, differences between mean shifts were 0.32 V off, where 0.25 was allowed and predicting no change gives 0.44. That supports a large change's direction, and not its size. The other quantities are unchecked. No measured shift was compared for Ca. No measured shift was compared for V.", "limits": "There is no silicon channel, gate metal or fixed charge, and the layer was put at the interface by hand. The potentials have no explicit long-range electrostatics. PET-MAD's energies favour large dipoles more than r²SCAN's do, so it probably exaggerates differences between layers. The slab's free faces can set its gap. The melt's height is fixed by an assumed volume for each oxide, which the added thickness mostly repeats.", "note": "This is one small glass. Its step scatters from glass to glass by 0.6 to 1.2 V, depending on the layer, so only the mean of many is a prediction. A state's shares are as the DFT code divides it among the atoms, and another division would give other shares.", "zero_of_the_shifts": "The blank only adds HfO₂ to HfO₂, which should shift nothing, yet its vacuum step lies 0.26 ± 0.05 V from that of the stack with no layer, for an unknown cause. So the zero of these shifts is unsure by about that much, and those from the blank were mostly more negative than the measured ones.", "threshold_shift_of_all_cells_V": {"mean": -0.585, "standard_error": 0.078, "cells": 127, "mean_from_the_stack_with_no_layer": -0.326}, "r2SCAN": {"vacuum_step_hafnia_less_silica_eV": -1.538, "slab_gap_eV": 1.724, "highest_filled_state_shares": {"O": 0.94, "Si": 0.04, "Hf": 0.0, "Ca": 0.02, "V": 0.0}, "lowest_empty_state_shares": {"O": 0.28, "Si": 0.0, "Hf": 0.02, "Ca": 0.01, "V": 0.69}, "threshold_shift_V": 0.121, "largest_force_left_eV_per_angstrom": 1.438, "dopants": {"Ca": {"effective_coordination_number": 4.36, "oxygen_bond_angstrom": 2.324, "share_of_its_oxygens_on_Si": 0.77, "share_of_its_oxygens_on_Hf": 0.32}, "V": {"effective_coordination_number": 3.9, "oxygen_bond_angstrom": 1.741, "share_of_its_oxygens_on_Si": 0.22, "share_of_its_oxygens_on_Hf": 0.67}}, "Si_O_Si_bridges": 40, "oxygens_on_one_Si": 16, "O_O_bonds": 0}, "structure_from_the_learned_potentials": {"cell_angstrom": [10.5, 10.5, 29.0], "elements": "O O O O O O Si O O O O O Si Si O O Si O O Si O O Si Si O O O Si O Si Si O O O O O Si O O O Si O O Si Si Si O Si Si Si Si Si O O Si Si O O O O O Si O O Si O O O O O O O Hf O Hf Hf O Hf Hf Hf O Hf O O O O O O O Hf Hf O Hf Hf O O O O Hf O O O Hf O O O O Hf O O O O O Hf O O O Hf Hf Hf O Hf O O O Hf Hf O O O O O O O O O O Hf Hf O O O Hf O O O O Ca O V O V O O Ca Ca Ca Ca Ca O O O O", "tags": "1101110100001111010000111111010101100110101000101111100111111001100000012111212122221221212121112122112121121112211121111222212211221222212111221111111111111111111", "positions_angstrom": [[8.45, 4.068, 10.946], [3.156, 4.085, 14.901], [5.738, 10.232, 6.313], [5.232, 8.455, 16.258], [0.525, 6.85, 14.375], [3.575, 3.246, 12.042], [6.43, 6.566, 7.541], [4.406, 1.05, 10.788], [1.25, 0.537, 7.426], [0.655, 1.933, 5.306], [3.642, 8.702, 6.751], [6.142, 5.999, 9.063], [4.869, 4.31, 11.968], [5.121, 6.74, 10.061], [10.045, 1.386, 9.125], [5.035, 5.051, 13.42], [0.728, 7.141, 7.942], [2.248, 1.853, 9.465], [9.621, 7.134, 5.395], [8.644, 1.46, 8.28], [10.139, 5.967, 7.7], [3.02, 0.403, 5.633], [3.961, 1.613, 12.273], [6.419, 9.564, 16.377], [8.181, 9.23, 11.679], [8.115, 1.466, 11.68], [0.09, 10.429, 11.742], [1.951, 7.137, 13.514], [0.461, 9.756, 5.2], [7.28, 7.854, 12.031], [0.999, 1.764, 8.463], [2.482, 0.862, 12.592], [2.16, 6.698, 7.29], [8.27, 6.515, 11.88], [6.086, 3.302, 11.429], [4.944, 6.432, 6.827], [1.363, 0.512, 5.81], [7.606, 2.34, 9.217], [1.817, 8.686, 12.864], [7.773, 0.113, 8.054], [3.326, 0.597, 9.658], [8.379, 9.39, 5.884], [7.865, 4.377, 13.608], [7.14, 9.61, 6.941], [4.124, 10.233, 6.69], [3.674, 7.267, 7.462], [3.294, 10.146, 15.197], [10.28, 2.947, 6.29], [1.675, 10.049, 11.901], [8.982, 0.058, 12.196], [0.114, 5.752, 15.576], [7.533, 2.766, 10.781], [2.132, 5.986, 12.44], [0.056, 8.493, 7.347], [9.87, 8.713, 5.894], [4.087, 5.392, 14.774], [0.92, 7.33, 9.494], [9.004, 0.321, 13.775], [4.515, 5.486, 10.912], [6.7, 7.875, 13.486], [3.263, 6.907, 14.557], [9.252, 5.818, 6.343], [8.962, 2.128, 6.828], [6.01, 7.773, 10.933], [8.667, 4.962, 12.339], [9.746, 4.379, 5.699], [3.961, 7.389, 9.057], [6.796, 8.162, 7.604], [7.65, 5.815, 6.749], [4.055, 0.388, 8.184], [0.745, 3.134, 7.606], [2.424, 9.939, 10.424], [5.216, 6.766, 22.27], [10.135, 4.126, 17.786], [5.228, 0.622, 18.469], [8.675, 5.784, 18.298], [5.216, 2.882, 23.743], [6.925, 8.318, 19.65], [3.466, 4.178, 23.373], [1.672, 0.593, 18.374], [1.716, 2.882, 23.745], [6.967, 9.429, 23.37], [10.466, 0.399, 21.984], [6.966, 2.928, 21.788], [5.683, 0.553, 16.339], [5.218, 8.134, 23.741], [5.216, 0.074, 23.795], [6.908, 9.74, 18.036], [3.464, 2.927, 21.788], [1.887, 5.876, 18.377], [3.466, 9.428, 23.37], [1.703, 9.586, 19.74], [6.964, 4.178, 23.373], [10.412, 3.236, 19.732], [5.234, 7.037, 20.042], [1.624, 4.328, 19.753], [3.466, 0.4, 21.981], [8.674, 9.572, 19.87], [8.714, 6.764, 22.271], [10.47, 8.179, 21.784], [3.514, 7.137, 18.104], [8.737, 4.384, 19.893], [10.466, 9.426, 23.372], [1.757, 1.774, 20.061], [3.467, 5.651, 21.984], [1.721, 8.519, 16.293], [10.411, 1.775, 18.322], [1.716, 6.764, 22.268], [3.435, 9.823, 17.877], [7.006, 7.031, 18.059], [6.987, 4.54, 18.016], [8.716, 8.133, 23.742], [8.716, 0.075, 23.8], [6.966, 3.269, 19.671], [1.325, 1.792, 16.327], [6.986, 1.761, 18.33], [10.467, 2.926, 21.791], [8.684, 0.55, 18.529], [10.446, 8.416, 19.641], [3.475, 3.222, 19.636], [9.064, 1.884, 16.162], [5.217, 1.515, 22.27], [3.467, 8.177, 21.786], [1.716, 5.324, 23.796], [5.216, 5.324, 23.797], [5.241, 5.72, 18.187], [1.716, 1.514, 22.272], [8.717, 2.884, 23.745], [10.361, 9.845, 17.938], [5.162, 1.845, 20.127], [8.712, 5.324, 23.799], [6.965, 5.65, 21.983], [1.814, 7.098, 20.14], [6.97, 8.179, 21.785], [1.716, 8.133, 23.74], [6.968, 0.402, 21.982], [1.717, 0.074, 23.798], [3.476, 8.426, 19.665], [10.465, 4.178, 23.374], [5.172, 9.601, 19.838], [3.498, 4.578, 18.098], [10.479, 6.862, 18.416], [8.718, 1.516, 22.274], [10.464, 5.65, 21.985], [10.263, 4.806, 12.449], [7.813, 9.175, 15.748], [4.968, 1.587, 13.508], [7.068, 6.574, 15.104], [0.049, 4.088, 15.196], [10.413, 2.8, 16.499], [9.16, 6.158, 16.191], [3.331, 8.887, 16.203], [1.417, 5.755, 16.501], [5.233, 4.35, 19.822], [7.444, 2.081, 14.044], [9.944, 9.449, 15.411], [3.804, 1.896, 15.541], [1.551, 3.876, 13.329], [0.811, 5.652, 10.681], [3.516, 1.808, 18.099], [8.74, 1.796, 20.162], [5.107, 5.612, 16.035], [8.618, 7.053, 20.089]]}, "structure_after_r2SCAN": {"cell_angstrom": [10.5, 10.5, 29.0], "elements": "O O O O O O Si O O O O O Si Si O O Si O O Si O O Si Si O O O Si O Si Si O O O O O Si O O O Si O O Si Si Si O Si Si Si Si Si O O Si Si O O O O O Si O O Si O O O O O O O Hf O Hf Hf O Hf Hf Hf O Hf O O O O O O O Hf Hf O Hf Hf O O O O Hf O O O Hf O O O O Hf O O O O O Hf O O O Hf Hf Hf O Hf O O O Hf Hf O O O O O O O O O O Hf Hf O O O Hf O O O O Ca O V O V O O Ca Ca Ca Ca Ca O O O O", "tags": "1101110100001111010000111111010101100110101000101111100111111001100000012111212122221221212121112122112121121112211121111222212211221222212111221111111111111111111", "positions_angstrom": [[8.241, 3.998, 10.818], [2.862, 4.381, 14.721], [5.738, 10.232, 6.313], [4.809, 9.191, 16.035], [0.289, 7.103, 14.072], [3.47, 3.223, 11.992], [6.43, 6.566, 7.541], [4.365, 1.012, 10.754], [1.25, 0.537, 7.426], [0.655, 1.933, 5.306], [3.642, 8.702, 6.751], [6.142, 5.999, 9.063], [4.768, 4.253, 11.891], [5.08, 6.701, 10.056], [10.032, 1.423, 9.13], [4.921, 5.052, 13.343], [0.728, 7.141, 7.942], [2.251, 1.88, 9.446], [9.621, 7.134, 5.395], [8.644, 1.46, 8.28], [10.139, 5.967, 7.7], [3.02, 0.403, 5.633], [3.815, 1.576, 12.192], [5.963, 10.332, 16.184], [8.16, 9.126, 11.627], [7.96, 1.34, 11.528], [-0.028, 10.422, 11.396], [1.716, 7.232, 13.168], [0.461, 9.756, 5.2], [7.296, 7.755, 12.029], [0.999, 1.764, 8.463], [2.295, 0.899, 12.371], [2.16, 6.698, 7.29], [8.286, 6.388, 11.734], [5.944, 3.216, 11.348], [4.944, 6.432, 6.827], [1.363, 0.512, 5.81], [7.518, 2.31, 9.122], [1.677, 8.766, 12.592], [7.773, 0.113, 8.054], [3.299, 0.603, 9.6], [8.379, 9.39, 5.884], [7.596, 4.214, 13.472], [7.14, 9.61, 6.941], [4.124, 10.233, 6.69], [3.674, 7.267, 7.462], [2.587, 10.676, 15.124], [10.28, 2.947, 6.29], [1.544, 10.084, 11.647], [8.945, 0.017, 12.008], [-0.184, 6.135, 15.315], [7.37, 2.656, 10.683], [1.7, 6.055, 12.111], [0.056, 8.493, 7.347], [9.87, 8.713, 5.894], [3.832, 5.635, 14.539], [0.918, 7.422, 9.471], [9.115, 0.339, 13.556], [4.448, 5.438, 10.853], [6.932, 7.675, 13.572], [3.035, 7.014, 14.128], [9.252, 5.818, 6.343], [8.962, 2.128, 6.828], [5.953, 7.673, 11.035], [8.467, 4.763, 12.248], [9.746, 4.379, 5.699], [3.961, 7.389, 9.057], [6.796, 8.162, 7.604], [7.65, 5.815, 6.749], [4.055, 0.388, 8.184], [0.745, 3.134, 7.606], [2.362, 9.927, 10.235], [4.905, 7.68, 22.033], [9.589, 4.68, 17.512], [4.904, 1.442, 18.32], [8.377, 6.56, 18.045], [4.904, 3.796, 23.506], [6.625, 9.109, 19.431], [3.155, 5.092, 23.136], [1.374, 1.409, 18.205], [1.405, 3.797, 23.509], [6.656, 10.343, 23.134], [10.155, 1.313, 21.748], [6.655, 3.842, 21.552], [5.194, 1.292, 16.221], [4.908, 9.048, 23.504], [4.905, 0.988, 23.558], [6.541, 10.451, 17.775], [3.153, 3.841, 21.552], [1.644, 6.794, 18.011], [3.155, 10.342, 23.134], [1.364, 10.44, 19.564], [6.653, 5.092, 23.136], [10.101, 4.073, 19.489], [4.942, 7.91, 19.887], [1.255, 5.224, 19.369], [3.155, 1.314, 21.744], [8.354, 10.415, 19.603], [8.403, 7.678, 22.034], [10.158, 9.093, 21.548], [3.39, 7.941, 17.91], [8.428, 5.264, 19.671], [10.155, 10.34, 23.135], [1.461, 2.688, 19.858], [3.156, 6.565, 21.747], [1.563, 8.653, 16.35], [10.124, 2.47, 18.203], [1.405, 7.678, 22.032], [3.083, 10.582, 17.732], [6.716, 7.78, 17.87], [6.734, 5.27, 17.684], [8.406, 9.047, 23.505], [8.405, 0.989, 23.563], [6.691, 4.078, 19.413], [1.018, 2.426, 16.221], [6.655, 2.509, 18.112], [10.156, 3.84, 21.554], [8.371, 1.355, 18.24], [10.13, 9.22, 19.362], [3.137, 4.09, 19.386], [8.73, 2.305, 16.098], [4.906, 2.429, 22.034], [3.156, 9.092, 21.55], [1.405, 6.238, 23.559], [4.905, 6.238, 23.561], [4.974, 6.454, 17.885], [1.405, 2.428, 22.036], [8.406, 3.798, 23.509], [10.044, 10.529, 17.65], [4.856, 2.737, 19.909], [8.401, 6.238, 23.562], [6.654, 6.564, 21.746], [1.5, 7.959, 19.852], [6.659, 9.093, 21.549], [1.405, 9.047, 23.503], [6.658, 1.316, 21.746], [1.406, 0.988, 23.562], [3.188, 9.244, 19.476], [10.154, 5.092, 23.138], [4.867, 10.454, 19.663], [3.197, 5.41, 17.863], [10.163, 7.643, 18.099], [8.407, 2.43, 22.037], [10.153, 6.565, 21.748], [10.025, 4.539, 12.398], [7.276, 10.306, 15.34], [4.763, 1.517, 13.461], [6.887, 5.818, 14.706], [-0.339, 4.489, 14.978], [10.04, 3.343, 16.336], [8.887, 6.694, 15.889], [2.985, 9.527, 16.202], [1.044, 6.054, 16.319], [4.97, 5.197, 19.53], [7.259, 1.722, 14.031], [9.471, 9.535, 15.357], [3.437, 2.31, 15.323], [1.428, 3.966, 13.044], [-0.136, 6.074, 10.697], [3.188, 2.588, 17.93], [8.392, 2.67, 19.906], [4.814, 6.011, 15.792], [8.358, 7.913, 19.852]]}, "run_times": ["melt and quench of 2 cells with the learned potential PET-MAD, 64 runs (163 atoms): 2,409 to 5,309 s each on 4 vCPUs (AMD EPYC, Intel Xeon).", "r²SCAN relaxation, 127 runs (163 atoms): 123 to 1,104 s each on 16 vCPUs (AMD EPYC, Intel Xeon).", "HSE06 single point, 4 runs (163 atoms): 705 to 958 s each on 16 vCPUs (AMD EPYC, Intel Xeon)."]}